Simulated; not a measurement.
{"formula": "Y2Co", "space_group": "C2/m", "property": "magnetic ordering temperature, exchange couplings and magnons", "method": {"name": "r²SCAN linear response, with a classical Monte Carlo", "program": "The DFT code and UppASD 6.0.2"}, "notes": ["The spins are turned slightly, with all the electrons free to relax, and the energy is mapped on E = −Σ J e·e over pairs of unit vectors, so a positive J favours parallel spins.", "The Curie–Weiss temperature is much rougher than an ordering temperature, and can have the wrong sign where couplings compete.", "A coupling's neighbours are the number of such pairs that an atom of its first site has, on average.", "An element's sites are numbered as they come in the structure.", "The remaining notes are on the crystal's structure and ground state.", "r²SCAN puts the magnetic metals Cr, Fe and Co too low in energy beside many of their compounds, so one that has been made can seem unstable, most of all where that element is among its competing phases.", "r²SCAN can give a metal moments that are too large, or that the real one lacks, and can choose the wrong order."], "caution": "Some of these results are doubtful; see the notes after them.", "values": {"neel_temperature_K": 449, "mean_field_temperature_K": 578, "curie_weiss_temperature_K": 312, "model_keeps_the_order": true, "magnon_bandwidth_meV": 391, "fastest_magnon_speed_km_per_s": 66, "slowest_magnon_speed_km_per_s": 49, "mean_spins_by_hirshfeld_partitioning_μB": {"Co": 1.15}, "chief_couplings": [{"pair": "Co–Co", "distance_Å": 2.86, "neighbours": 1, "spins": "parallel", "J_meV": 14.3}, {"pair": "Co–Co", "distance_Å": 3.6, "neighbours": 2, "spins": "parallel", "J_meV": 35.2}, {"pair": "Co–Co", "distance_Å": 4.49, "neighbours": 2, "spins": "opposed", "J_meV": -6.8}, {"pair": "Co–Co", "distance_Å": 6.49, "neighbours": 4, "spins": "parallel", "J_meV": 2.5}, {"pair": "Co–Co", "distance_Å": 7.18, "neighbours": 1, "spins": "opposed", "J_meV": -6.8}, {"pair": "Co–Co", "distance_Å": 7.2, "neighbours": 2, "spins": "parallel", "J_meV": 3.9}]}, "structure": {"cell": {"a": 12.48, "b": 3.602, "c": 8.14, "beta": 124.93}, "sites": [["Y", "4i", 0.0846, 0, 0.3954], ["Y", "4i", 0.3326, 0, 0.9234], ["Co", "4i", 0.3782, 0, 0.3067]], "relaxed_in": "r²SCAN", "starting_structure": "a calculated one from the Alexandria database"}, "ground_state": {"method": "r²SCAN", "program": "dft", "energy_above_hull_meV_per_atom": 26, "magnetic_order": "antiferromagnetic"}, "notes_on_the_results": {"notes": ["In this calculation it is a metal. The moments on Y1 (0.41 μB) and Y2 (0.12 μB) count as induced, and not as spins. Induced moments are by Hirshfeld's partitioning. The spins of Co are given the atoms' own moments, by Hirshfeld's partitioning, since the DFT code's figure for the moment that turns with each is much smaller, or of the other sign. The magnons depend on that choice, and are rough.", "All of one atom's couplings add up to: Co +149 meV. In such a sum each counts as positive where it favours this order. The model fades them out between 12 and 24 Å, and each sum is of the faded ones, though the chief couplings are given whole. In the model, parallel spins lie 34 meV per spin above this order, with the structure held.", "In the model this order is stable against every small turn, so no spiral, canting or other order lies lower.", "Moments this small change their size as they turn, which the model leaves out, so the temperatures may be wrong by a factor of two or more.", "The magnons are from linear spin-wave theory without anisotropy. The higher magnons would be broadened by the electrons' spin flips. The model holds these small moments at a fixed size, so its magnons may be far off.", "The response is on a k-mesh of 324 points, with a smearing of 0.1 eV.", "A metal's distant couplings converge slowly. In our test on 142 metals of up to 16 atoms, by the force theorem, a k-mesh 1.5 times as fine, with the couplings faded out by 36 Å, changed the mean-field temperature by a median 1%. It changed those stiffnesses and magnon speeds that we would give as values by a median 3%, and one in ten by over 14%, and it reversed the order's stability against small turns in 9 of the metals.", "The remaining notes are on the crystal's structure and ground state.", "Learned potentials relaxed some other structures of this formula and put them higher, and DFT didn't calculate them, so one may still be lower."]}, "run_times": {"this_property": ["r²SCAN single point (12 atoms, 54 k-points, spin-polarised, light settings): 55 s on 4 vCPUs (Intel Xeon).", "r²SCAN single point with exchange couplings (12 atoms, 324 k-points, spin-polarised): 22 min on 16 vCPUs (Intel Xeon).", "UppASD, classical Heisenberg Monte Carlo temperature scan with the model's ground state and spin waves (4 spins and 1,532 couplings per cell, supercells of some thousands of spins): 5.8 min on 2 vCPUs (AMD EPYC).", "Together these used 6.0 vCPU-hours."]}}